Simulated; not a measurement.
{"formula": "Cs2RbMn2Br7", "space_group": "I4/mmm", "property": "band gap", "method": {"name": "HSE06, without phonons or spin–orbit coupling", "program": "dft"}, "notes": ["Whether the gap is direct is judged in the zone of the magnetic cell, which is twice as large as the crystal's primitive cell and folds its bands.", "Excitations within a partly filled d shell can absorb light far below this gap.", "The remaining notes are on the crystal's structure and ground state.", "r²SCAN+U+rVV10 can choose the wrong magnetic order, or give one to a crystal that really has none."], "values": {"band_gap_eV": 4.43, "gap_type": "indirect", "least_direct_gap_eV": 4.64, "sizes_of_the_largest_moments_within_atomic_spheres_μB": {"Mn": 4.52}}, "structure": {"cell": {"a": 5.361, "c": 28.07}, "sites": [["Cs", "4e", 0, 0, 0.1809], ["Rb", "2a", 0, 0, 0], ["Mn", "4e", 0, 0, 0.4033], ["Br", "2b", 0, 0, 0.5], ["Br", "4e", 0, 0, 0.3089], ["Br", "8g", 0, 0.5, 0.0916]], "relaxed_in": "r²SCAN+U+rVV10 (U = 1.7 eV on Mn)", "starting_structure": "a calculated one from the Alexandria database"}, "ground_state": {"method": "r²SCAN+U+rVV10", "program": "dft", "energy_above_hull_meV_per_atom": 24, "band_gap_eV": 3.84, "magnetic_order": "antiferromagnetic"}, "notes_on_the_results": {"on_the_method": {"known_error": "We have no test on such salts of divalent manganese, and in our tests on ten ionic halides without moments, to which it gave 4 to 6 eV, HSE06 was 1.1 to 2.6 eV narrower than the measured band gap."}}, "run_times": {"this_property": ["HSE06 single point with band energies (24 atoms, 9 k-points, bands at 6 k-points, spin-polarised): 36 s on 32 vCPUs (Intel Xeon)."]}}